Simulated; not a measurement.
{"formula": "LiCu6Al", "space_group": "P-6m2", "property": "electric field gradients and quadrupole couplings", "method": {"name": "r²SCAN", "program": "dft", "known_error": "In our tests on 74 crystals, 83 quadrupole couplings of various elements lay typically 10% from the measured ones, and within 25% four times in five, though small ones can be far off."}, "notes": ["The gradients are for atoms at rest. Vzz is the tensor's principal value of largest size. A coupling is the size of eQVzz/h, for the isotope's tabulated quadrupole moment Q (Stone, IAEA, INDC(NDS)-0833, 2021). A site's number counts its element's sites in the structure's order."], "caution": "Some of these results are doubtful; see the notes after them.", "structure": {"cell": {"a": 5.108, "c": 4.19}, "sites": [["Li", "1a", 0, 0, 0], ["Cu", "3j", 0.5015, 0.4985, 0], ["Cu", "3k", 0.8319, 0.1681, 0.5], ["Al", "1d", "1/3", "2/3", 0.5]], "relaxed_in": "r²SCAN", "starting_structure": "a calculated one from the Alexandria database"}, "values": {"sites": {"Li": {"Vzz_1e21_V_per_m2": -0.04, "asymmetry": 0.0, "isotope": "7Li", "quadrupole_coupling_size_MHz": 0.041, "highest_NQR_line_MHz": 0.02}, "Cu1": {"Vzz_1e21_V_per_m2": 2.08, "asymmetry": 0.17, "Vzz_axis": "at right angles to c (towards a neighbouring Li)", "isotope": "63Cu", "quadrupole_coupling_size_MHz": 11.1, "highest_NQR_line_MHz": 5.57}, "Cu2": {"Vzz_1e21_V_per_m2": -0.92, "asymmetry": 0.12, "Vzz_axis": "at right angles to c", "isotope": "63Cu", "quadrupole_coupling_size_MHz": 4.91, "highest_NQR_line_MHz": 2.46}, "Al": {"Vzz_1e21_V_per_m2": 0.21, "asymmetry": 0.0, "isotope": "27Al", "quadrupole_coupling_size_MHz": 0.728, "highest_NQR_line_MHz": 0.218}}}, "ground_state": {"method": "r²SCAN", "program": "dft", "energy_above_hull_meV_per_atom": 0, "magnetic_order": "none"}, "notes_on_the_results": {"notes": ["At Cu1, a coarser mesh of k-points changes the gradient by 5%.", "At Cu2, a coarser mesh of k-points changes the gradient by 19%.", "By Löwdin's projections, Cu1's d orbitals hold 9.79 electrons, and dxy + dx²−y² − (dxz + dyz)/2 − dz² is −0.03, with z along the axis of Vzz; Cu2's d orbitals hold 9.78 electrons, and dxy + dx²−y² − (dxz + dyz)/2 − dz² is −0.01, with z along the axis of Vzz. These counts move charge from anions to cations, so they compare only between sites with like neighbours, and to about 0.03 electron. A positive imbalance makes Vzz more positive, but uneven p orbitals, which aren't counted, often outweigh it.", "At Li and Al, a coarser mesh of k-points may change the gradient by up to a quarter, or by 0.04 × 10²¹ V/m² where it is small."]}, "run_times": {"this_property": ["r²SCAN single point with electric field gradients (8 atoms, 5,120 k-points): 13 s on 16 vCPUs (AMD EPYC).", "r²SCAN single point with electric field gradients (8 atoms, 2,535 k-points): 25 s on 4 vCPUs (AMD EPYC).", "r²SCAN single point (8 atoms, 1,200 k-points): 17 s on 4 vCPUs (AMD EPYC).", "Together these used 6.3 vCPU-minutes."]}}